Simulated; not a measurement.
{"material": "amorphous Co₄₀Fe₂₉B₂₆Ta₅", "nominal_atomic_percent": {"B": 26.0, "Co": 40.0, "Fe": 29.0, "Ta": 5.0}, "how_its_cells_were_made": "The learned potential PET-OMat-S 1.0 cooled 4 melts of about 100 atoms (starting temperature 2500 to 2900 K) at 70 to 80 K/ps, with its pressure corrected to DFT's, to 45% of their starting temperature, and then to 300 K in a few ps. VASP, in r²SCAN at one k-point, with collinear spin from a ferromagnetic start, then relaxed each glass's atoms and volume at 0 K. So fast a quench leaves more disorder than a real glass has, and the composition may really crystallise or unmix.", "cell": "Number 1 of 3. One cell's values scatter about the glass's.", "atoms_in_the_cell": {"B": 26, "Co": 41, "Fe": 29, "Ta": 5}, "structure": {"method": "A learned potential's quench, relaxed in r²SCAN by VASP.", "cubic_cell_side_angstrom": 10.044, "positions_angstrom": {"B": [[0.6, 10.02, 6.02], [7.76, 6.79, 1.7], [8.37, 1.89, 1.02], [6.39, 9.52, 1.16], [3.41, 9.46, 0.27], [4.49, 7.98, 2.94], [8.87, 9.0, 9.64], [2.63, 0.35, 3.2], [3.74, 1.35, 5.45], [1.7, 9.48, 9.69], [2.17, 0.46, 7.02], [7.21, 8.1, 4.3], [5.44, 0.87, 5.31], [5.65, 3.44, 1.69], [2.71, 5.22, 5.24], [1.06, 4.45, 5.38], [6.48, 3.3, 7.25], [5.79, 5.84, 9.32], [8.15, 3.86, 3.87], [9.98, 8.81, 2.4], [9.79, 1.25, 4.92], [5.78, 6.01, 6.21], [9.76, 1.64, 8.31], [3.1, 3.58, 8.85], [1.68, 2.28, 0.54], [5.02, 6.26, 3.15]], "Co": [[0.51, 5.62, 9.52], [2.8, 3.29, 4.88], [6.43, 1.48, 1.46], [9.46, 7.52, 0.85], [5.31, 0.01, 9.41], [1.13, 3.09, 8.78], [3.39, 6.21, 1.78], [7.1, 7.98, 0.06], [2.28, 8.69, 6.18], [6.21, 3.19, 3.66], [8.84, 7.44, 3.37], [8.97, 7.23, 8.4], [4.04, 4.14, 2.68], [1.17, 6.52, 5.43], [6.4, 7.97, 2.49], [7.01, 5.71, 3.57], [2.14, 0.48, 1.29], [2.71, 8.52, 2.36], [1.72, 4.87, 3.34], [7.09, 4.43, 5.64], [1.09, 6.96, 2.52], [4.36, 1.71, 3.54], [4.59, 9.84, 1.94], [7.67, 9.03, 7.91], [7.63, 6.92, 5.94], [0.44, 9.59, 8.16], [1.85, 7.67, 0.32], [7.17, 5.35, 7.8], [7.65, 3.68, 1.79], [3.6, 6.65, 6.5], [8.41, 9.76, 1.49], [5.43, 7.41, 4.79], [8.0, 5.63, 10.01], [1.89, 1.0, 4.95], [3.98, 9.47, 4.5], [0.42, 0.66, 2.98], [8.41, 3.01, 7.57], [4.7, 2.33, 8.38], [2.59, 1.05, 8.98], [4.34, 0.21, 7.05], [2.84, 2.38, 7.01]], "Fe": [[3.17, 8.68, 8.38], [7.55, 1.98, 5.33], [5.1, 2.81, 5.88], [3.1, 6.93, 4.13], [4.71, 4.94, 4.81], [9.62, 8.1, 6.16], [6.0, 5.64, 1.38], [4.81, 4.65, 7.55], [7.99, 0.88, 9.25], [8.35, 1.78, 3.13], [2.2, 2.46, 2.71], [0.11, 0.86, 0.21], [8.69, 9.61, 4.38], [9.2, 3.54, 9.73], [2.01, 4.36, 0.91], [6.49, 1.19, 7.41], [0.13, 3.1, 4.1], [0.09, 2.81, 1.72], [2.08, 4.7, 7.2], [6.4, 0.16, 3.53], [4.69, 7.81, 0.51], [6.66, 9.35, 5.84], [4.45, 4.37, 0.14], [8.85, 0.62, 6.72], [1.25, 7.11, 7.75], [1.12, 8.74, 4.13], [0.47, 2.64, 6.45], [9.61, 5.13, 7.24], [9.28, 5.36, 4.78]], "Ta": [[9.46, 5.19, 2.13], [4.02, 2.05, 0.77], [5.57, 7.67, 7.83], [6.62, 3.39, 9.58], [3.25, 6.09, 9.1]]}}, "density": {"method": "The volume that VASP's r²SCAN gave after the learned potential's quench.", "known_error": "Against 31 measured amorphous metals it was 3% high on average, and its root-mean-square error in a change was 9%.", "g_per_cm3": 8.56}}